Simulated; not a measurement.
{"formula": "KLuGeS4", "space_group": "P2_1", "property": "refractive index and optical absorption", "method": {"name": "r²SCAN+rVV10 by independent particles, moved to HSE06's gap, without excitons, local fields, phonons or spin–orbit coupling", "program": "dft", "known_error": "In our tests on 54 crystals with direct gaps over 1.2 eV, it missed the refractive index measured below the gap by 3% on average, while Abbe numbers were about a quarter too high, and absorption near the edge was often only half the measured."}, "notes": ["The onsets share the error of HSE06's gap. In our tests on 150 semiconductors to which it gave 1 to 4 eV, HSE06 missed the measured gap by 0.3 eV on average, and was up to about 1 eV too narrow in ionic ones.", "The remaining notes are on the crystal's structure and ground state.", "The gap in r²SCAN+rVV10 is typically 20 to 30% too narrow, by our tests."], "structure": {"cell": {"a": 6.373, "b": 6.593, "c": 8.489, "beta": 107.89}, "sites": [["K", "2a", 0.2422, 0, 0.4384], ["Lu", "2a", 0.2697, 0.9844, 0.9486], ["Ge", "2a", 0.278, 0.5198, 0.1745], ["S", "2a", 0.0592, 0.5894, 0.9237], ["S", "2a", 0.0729, 0.522, 0.3377], ["S", "2a", 0.468, 0.2602, 0.7822], ["S", "2a", 0.4899, 0.2484, 0.2009]], "relaxed_in": "r²SCAN+rVV10", "starting_structure": "a calculated one from the Open Quantum Materials Database"}, "values": {"refractive_index_at_long_wavelengths": 2.22, "electronic_permittivity": 4.93, "refractive_index_at_589_nm": 2.31, "refractive_index_at_589_nm_by_polarisation": {"nearly perpendicular to the ab plane": 2.23, "along b": 2.31, "at 3° from a": 2.37}, "birefringence_at_long_wavelengths": 0.118, "birefringence_at_589_nm": 0.141, "abbe_number": 19, "onset_of_direct_absorption_at_1_per_μm_eV": 3.68, "onset_above_band_gap_eV": 0.16, "onset_of_direct_absorption_at_10_per_μm_eV": 4.23, "direct_absorption_at_589_nm_per_μm": 0, "efficiency_of_an_ideal_solar_cell_0.5_μm_thick_by_direct_absorption_percent": 0.6}, "ground_state": {"method": "r²SCAN+rVV10", "program": "dft", "energy_above_hull_meV_per_atom": 0, "magnetic_order": "none"}, "notes_on_the_results": {"notes": ["Every transition is moved up by 0.68 eV, which makes the least direct gap 3.57 eV, as in HSE06. The band gap in HSE06 is 3.52 eV, and without phonons nothing is absorbed between the two.", "The transition across r²SCAN+rVV10's least direct gap, at Γ, is weak: its Kane energy 2|p|²/m is 0.08 eV, as a mean over polarisations. The first transition at that point whose mean Kane energy is 1 eV or more lies 0.56 eV higher.", "Some polarisation reaches 1 per μm at 3.66 eV, and at 3.92 eV all of them do, a spread of 0.26 eV. The first polarisation lies along b and the last perpendicular to the ab plane, 90° apart.", "Up to 11 eV, the mean ε₂, smoothed by 0.1 eV, has a peak of 9.3 at 7.5 eV."]}, "run_times": {"this_property": ["HSE06 single point with band energies (14 atoms, 30 k-points, bands at 7 k-points): 24 s on 16 vCPUs (Intel Xeon).", "r²SCAN+rVV10 single point with independent-particle optics (14 atoms, 60 k-points, 145 bands, k·p interpolation between the k-points): 3.4 min on 4 vCPUs (Intel Xeon).", "r²SCAN+rVV10 single point with independent-particle optics (14 atoms, 60 k-points, 1 k-point for the optics, 38 empty bands): 1.9 min on 4 vCPUs (Intel Xeon).", "Together these used 28 vCPU-minutes."]}}